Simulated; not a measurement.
{"formula": "CdZn4Te4Se", "space_group": "Imm2", "property": "point defect", "of": {"defect": "Te vacancy", "site": ["Te", "4d", 0, 0.1029, 0.2845]}, "method": {"name": "r²SCAN+rVV10 supercell at one k-point, searched from several starting structures in PBEsol, corrected for its size, and set against HSE06's band edges", "program": "VASP 6.6.1, with our DFT code for the band edges and the permittivity, and pydefect 0.10.1 for the correction", "known_error": "Seven anion vacancies' levels were 0.6 eV from measured ones on average; formation energies were 0.5 eV off for Schottky and Frenkel pairs, nearly all in halides, and a like calculation of neutral oxygen vacancies was 0.8 eV off."}, "notes": ["Only the nearest neighbours are listed, so longer bonds may be left out.", "The remaining notes are on the crystal's structure and ground state.", "The gap in r²SCAN+rVV10 is typically 20 to 30% too narrow, by our tests.", "With spin–orbit coupling a gap in r²SCAN+rVV10 is usually too narrow, so it needn't be nearer the real one than the gap without."], "structure": {"cell": {"a": 4.304, "b": 21.417, "c": 6.097}, "sites": [["Cd", "2a", 0, 0, 0], ["Zn", "4d", 0, 0.2029, 0.0334], ["Zn", "4d", 0, 0.4032, 0.0313], ["Te", "4d", 0, 0.1029, 0.2845], ["Te", "4d", 0, 0.3027, 0.2844], ["Se", "2b", 0, 0.5, 0.2459]], "relaxed_in": "r²SCAN+rVV10", "starting_structure": "a calculated one, made by putting other elements into a structure from the Materials Project or the Crystallography Open Database and relaxing it with the learned potential PET-OMat"}, "values": {"host_band_gap_eV": 2.03, "stable_charges": [2, 0, -2], "transition_levels": [{"charges": "+2/0", "above_valence_band_eV": 0.72, "below_conduction_band_eV": 1.31}, {"charges": "0/-2", "above_valence_band_eV": 1.59, "below_conduction_band_eV": 0.43}], "formation_energy_with_fermi_level_at_valence_band_top_eV": {"+2": 0.61, "+1": 1.71, "0": 2.06, "-1": 3.88, "-2": 5.25}, "formation_energy_with_fermi_level_in_mid_gap_eV": 2.06, "growth_for_these_energies": {"favours_the_defect": "most", "chemical_potentials_from_elements_at_0_K_eV": {"Te": -1.03}, "in_equilibrium_with": ["the phases into which the crystal would decompose, in its place", "elemental Cd", "solid CdTe from the Materials Project"]}, "opposite_growth": {"chemical_potentials_from_elements_at_0_K_eV": {"Te": 0.0}, "in_equilibrium_with": ["the phases into which the crystal would decompose, in its place", "elemental Te"], "adds_to_formation_energy_eV": 1.03}, "capture_of_a_carrier": {"charge_before": 1, "captures": "hole", "zero_phonon_line_eV": 1.1, "relaxation_energy_eV": 0.94, "mean_phonon_energy_meV": 9, "huang_rhys_factor": 101.7, "classical_barrier_to_nonradiative_capture_eV": 0.01, "emission_peak_if_radiative_eV": null, "emission_width_at_300_K_eV": null}}, "ground_state": {"method": "r²SCAN+rVV10", "program": "our DFT code", "energy_above_hull_meV_per_atom": 13, "magnetic_order": "none"}, "notes_on_the_results": {"notes": ["Charges from +2 to −2 were calculated, in a supercell of 50 atoms whose images lie 10.5 Å apart. There, at one mean-value k-point, away from Γ, VASP relaxed 14 defect structures with PBEsol, and then, with r²SCAN+rVV10, the best at each charge that the defect held. A relaxation stops, often at its first step in the second functional, once it is predicted to gain under 4 meV more in the first or 8 meV in the second, and that gain is counted. One that runs out of steps may have up to 50 meV left. The size correction (after Kumagai and Oba) uses a static permittivity of 10.3. Of two sites it is on the one that is lowest at a charge of +2, by 0.02 eV in PBEsol. Its other charges were started only there, and on another site its levels may differ.", "Aligned by the mean electrostatic potential, HSE06's valence-band top lies 0.26 eV below r²SCAN+rVV10's, and its conduction-band bottom 0.22 eV above r²SCAN+rVV10's, whose gap is 1.55 eV with the supercell's settings. These values leave out spin–orbit coupling, which narrows the ground state's gap by 0.23 eV. Unless it is said below, a deep level stays put while those edges move, so its depth changes by that edge's shift.", "The level (+2/0) takes more than one electron at once (negative U), and there the charge +1 lies 0.38 eV higher. The level (0/−2) takes more than one electron at once (negative U), and there the charge −1 lies 0.22 eV higher.", "At a charge of +2, its 3 nearest Zn (at first 2.63 Å away) move about 0.6 Å outwards, and its nearest Cd (at first 2.81 Å away) moves about 0.55 Å outwards. At a charge of 0, one Cd atom nearby moves 1.1 Å towards the site, and then has 1 Zn at 2.69 Å, 2 Se at 2.92 Å and 1 Te at 3.11 Å. At a charge of −2, one Cd atom nearby moves 1.0 Å towards the site, and then has 1 Zn at 2.63 Å, 2 Se at 2.89 Å and 1 Te at 3.12 Å.", "These energies put the crystal 13 meV per atom above its competing phases of other formulas, which is within the functional's error, so it is taken as level with them, which narrows the chemical potentials' range or fixes them.", "At a charge of +1 the defect can capture a hole from the valence-band top, which frees 1.10 eV. The atoms then move, by 12.6 amu^½ Å in mass-weighted distance, and give 0.94 eV to phonons, so the emission peaks at 0.16 eV. Of that relaxation, 0.09 eV is the correction for the cell's size, mostly for the ions' polarisation beyond it. The motion and its forces are only those within the cell. By the forces that set off that motion, the phonons' mean energy is 9 meV, and so the Huang–Rhys factor is 102. That makes the band 0.22 eV wide at half its height in the cold, and 0.52 eV at 300 K. The two states' parabolas cross 0.01 eV up, which is the classical barrier to capture without light. Any error in HSE06's gap passes into these energies. This capture is at the level (+2/+1), 1.10 eV above the valence-band top and 0.93 eV below the conduction-band bottom. That isn't among the levels above, since the state at a charge of +1 misses being stable by 0.38 eV where it comes nearest. In that state, with one unpaired electron and 44% of the atoms' spin on one Cd, its 3 nearest Zn (at first 2.63 Å away) move about 0.4 Å outwards, and its nearest Cd (at first 2.81 Å away) moves about 0.55 Å inwards. Stiff modes rule the phonons' mean energy, so the Huang–Rhys factor is a lower bound. By these energies so much of what the capture frees goes to phonons that it would hardly give light, so its peak and width are only for information. In our tests in GaN, this method's emission peaks were 0.15 to 0.9 eV too low."]}, "run_times": {"this_property": ["Our DFT code, r²SCAN single point, 2 runs (10 atoms): 8 s (36 k-points) and 19 s (200 k-points) on 4 vCPUs (AMD EPYC 9R45).", "Our DFT code, r²SCAN single point with band energies, 2 runs (10 atoms, 36 k-points): 14 s (bands at 4 k-points) and 42 s (bands at 60 k-points) on 4 vCPUs (Intel Xeon).", "Our DFT code, HSE06 single point (10 atoms, 48 k-points): 87 s on 16 vCPUs (AMD EPYC).", "Our DFT code, r²SCAN single point with band energies (10 atoms, 100 k-points, bands at 4 k-points): 13 s on 4 vCPUs (AMD EPYC).", "Our DFT code, r²SCAN DFPT Γ-point phonons, permittivity and Born charges with their ground state (10 atoms, 64 k-points, 432-point k-mesh for the density and further k-points of its own for the field's response): 2.0 min on 16 vCPUs (AMD EPYC).", "pydefect, finite-size charge corrections, 17 runs: 2 to 3 s each on 4 vCPUs, summing to 41 s.", "Its runs, timed or not, include those on the perfect crystal, and any on an element, but not those behind its hull of competing phases."]}}